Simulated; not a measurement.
{"formula": "BaIn2O4", "space_group": "Pnma", "property": "orbital make-up of the electronic states", "method": {"name": "r²SCAN, with Löwdin's projections of the states", "program": "our DFT code", "known_error": "In our tests on 61 crystals, our DFT code and VASP agreed within 0.05 eV on a centre and 1 point on a share nine times in ten, but another choice of orbitals often changes a share by 10 to 60% of itself, and typically moves a centre by 0.1 eV, or by 0.3 for an early metal's d and 0.7 for a metal's p."}, "notes": ["Our DFT code projects the states on free atoms' orbitals, made orthogonal by Löwdin's method, and our own script averages over energy, so counts and shares are approximate.", "A shell's centre is the mean energy of the middle 80% of its filled states, over all its element's atoms, and its marks are the means around their 10% and 90% points. Its count includes its share of the bonds, so a formally empty shell has one too.", "What a shell has below the lowest energy that is counted, as in the 2s bands of N, O and F, is left out, so its count can be short.", "Energies are from the valence-band top, and states are counted down to −12 eV, or −17 for Ba 5p and In 5s. A shell may have gaps between its marks, so its centre is a mean and needn't be a level. Weight in a distant band can pull a mark far out, and the centre too.", "The shares of the highest filled and the lowest empty state are means over any states that are degenerate with them. Those within 0.3 eV can differ, since a flatter band nearby can outweigh that state.", "The empty d shell of Ba is projected on for the shares, and not for the counts.", "The d shell of Ba is wide enough to take in part of the neighbours' states, so its weight in the filled states can be too high.", "These states are calculated without spin–orbit coupling, which would split Ba 5p and In 5p.", "The remaining notes are on the crystal's structure and ground state.", "The gap in r²SCAN is typically 20 to 30% too narrow, by our tests."], "caution": "Some of these results are doubtful; see the notes after them.", "structure": {"cell": {"a": 10.158, "b": 3.328, "c": 11.761}, "sites": [["Ba", "4c", 0.2451, 0.25, 0.1514], ["In", "4c", 0.0701, 0.25, 0.3906], ["In", "4c", 0.0793, 0.25, 0.8937], ["O", "4c", 0.0716, 0.25, 0.5744], ["O", "4c", 0.2934, 0.25, 0.8471], ["O", "4c", 0.3857, 0.25, 0.5153], ["O", "4c", 0.4786, 0.25, 0.2825]], "relaxed_in": "r²SCAN", "starting_structure": "a calculated one from the Alexandria database"}, "values": {"filled_shells": {"Ba 5p": {"electrons_per_atom": 5.8, "centre_eV": -10.3, "lower_mark_eV": -11.3, "upper_mark_eV": -8.5}, "In 5s": {"electrons_per_atom": 0.6, "centre_eV": -4.26, "lower_mark_eV": -4.8, "upper_mark_eV": -3.0}, "In 5p": {"electrons_per_atom": 0.8, "centre_eV": -2.42, "lower_mark_eV": -4.7, "upper_mark_eV": -1.2}, "O 2p": {"electrons_per_atom": 5.1, "centre_eV": -1.5, "lower_mark_eV": -3.9, "upper_mark_eV": -0.2}}, "shares_within_0.3_eV_of_the_valence_band_top_percent": {"O 2p": 93, "Ba 5d": 1, "the rest": 5}, "shares_within_0.3_eV_of_the_conduction_band_bottom_percent": {"In 5s": 33, "O 2p": 14, "In 5p": 3, "Ba 5d": 1, "the rest": 49}, "shares_of_the_highest_filled_state_percent": {"O 2p": 94, "the rest": 5}, "shares_of_the_lowest_empty_state_percent": {"In 5s": 33, "O 2p": 10, "In 5p": 2, "Ba 5d": 1, "the rest": 54}}, "ground_state": {"method": "r²SCAN", "program": "our DFT code", "energy_above_hull_meV_per_atom": 0, "magnetic_order": "none"}, "notes_on_the_results": {"notes": ["The highest energy at which Ba 5p holds most of the states is −9.37 eV, and the next band begins 4.25 eV above that.", "The rest of the states lies in shells that aren't named, such as most elements' outer s, or in no orbital, as between the atoms. At the conduction-band bottom it is so large that the named shells are a poor description. Most metals' empty p shells aren't projected on, so their neighbours' counts and shares take in part of that weight."]}, "run_times": {"this_property": ["Our DFT code, r²SCAN single point with density of states, 2 runs (28 atoms, 72 k-points, 510-point k-mesh for the density of states): 52 to 72 s each on 16 vCPUs (AMD EPYC).", "Of these, the runs added for the analysis of the shells (methods run: r²SCAN) used 14 vCPU-minutes.", "Of these, the runs added for the analysis of the band edges (methods run: r²SCAN) used 19 vCPU-minutes.", "A calculation may also rest on runs that weren't added for it."]}}